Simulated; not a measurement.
{"material": "amorphous Hf₂Y₂O₇ on InGaAs₂", "family": "amorphous insulators on silicon, germanium and other cubic channels", "design": {"channel": "InGaAs2", "host": "Hf", "guest": "Y", "share": 0.5, "nitrogen": 0}, "what": "one periodic stack of amorphous Hf₂Y₂O₇ and InGaAs₂(001), with two interfaces", "formula": "Ga24Hf24In24Y24As40O96", "method": "A stack is periodic, with two abrupt interfaces on InGaAs₂(001), and has no native oxide, interlayer, hydrogen or fixed charge. Both of the channel's faces end in Ga and In. The insulator has just enough extra anions to take the electrons of the faces' cut bonds. The channel is an unstrained, ordered cell of eight atoms, and not a random alloy. The insulator was melted and quenched between the faces by the learned potential PET-MAD, with every mass set to 25 u, under restraints that keep the channel whole, its back bonds free of anions, the anions apart and the film unpolarised. Then r²SCAN relaxed it for up to about eight steps at one k-point, with the channel's inner planes held, and lined up the two sides by the potentials at their atoms. The insulator's edges are medians over 6 cells of the glass alone, which PET-MAD quenched and r²SCAN relaxed. They are from PBE0 with 1/ε∞ of exact exchange, in one snapshot of PET-MAD's zero-point and 300 K vibrations. The channel's edges are HSE06's at r²SCAN's lattice, with the valence edge raised as spin–orbit coupling raises r²SCAN's. The code is our DFT code, but for the channel's lattice and spin–orbit shift and the glass's ε∞, which are VASP's.", "check_against_measurements": {"summary": "This method failed its check, against internal photoemission from one group on 12 channels and photoemission from seven groups on silicon. Between channels, a change in the insulator's conduction edge over the channel's valence edge was 0.68 eV off (root mean square), where 0.5 was allowed and predicting no change gives 0.70. A change of insulator was 0.69 eV off for electrons, against 0.64, and 0.87 for holes, against 0.92. Without silica, both were about twice as far off as predicting no change. Against internal photoemission, the conduction edges of insulators other than silica lay 0.5 eV too low on silicon, on average, and 0.5 eV too high on germanium. Barriers for holes were 0.7 eV too high on average, and Al₂O₃'s and HfO₂'s on silicon 0.9 to 2.3 eV too high. Nine of the alloy channels weren't compared, SiGe among them. The channel's gap, which the barrier for electrons subtracts, is unchecked, as are the density, the permittivity and the bonds.", "properties": {}}, "caveats": ["The potential feels no long-range field, and it sets where the ions near the interface end up, and so the interface's dipole. Melting eight pairs again in r²SCAN moved their mean barriers by up to 0.7 eV, and the standard errors leave that out.", "A stack has a gap if r²SCAN gives it over 0.3 eV at its one k-point. The others are averaged in, and the mean is unsound if they are the majority.", "By our own rule, a cell is partly crystallised if its cations' strongest Bragg peak is over half a perfect crystal's. Glassy ones have 0.15 to 0.4 of it, and some lie between.", "The hybrid's gaps of these glasses can miss those of real films by about 2 eV either way. Silica's is 9.9 eV against a measured 8.9 (Afanas'ev and Stesmans, 2000)."], "against_photoemission": "This very pair wasn't compared. In the check's HfO₂ on InGaAs₂, the insulator's conduction edge over the channel's valence edge is within 0.1 eV of one group's measured value, and the barrier for holes is 0.55 eV above what follows from that group's gap of the insulator. This design may miss by another amount.", "this_stack": {"electron_barrier_ev": 3.177, "hole_barrier_ev": 2.486, "r2scan_gap_at_one_k_point_ev": 1.324}, "mean_of_all_stacks": {"electron_barrier_ev": 2.88, "hole_barrier_ev": 2.784, "percent_with_a_gap": 100.0}, "partly_crystallised": false, "strongest_bragg_peak_of_the_cations": 0.254, "mean_atom_of_the_channel_faces": {"bonds_to_insulator_anions": 2.125, "bonds_to_insulator_cations": 0.0, "bonds_along_the_face": 0.0, "share_with_under_four_bonds": 0.0}, "largest_force_left_ev_angstrom": 0.204, "quench_ps": 13.8, "structure_from_learned_potential": {"lattice_angstrom": [[11.782, 0.0, 0.0], [0.0, 11.782, 0.0], [0.0, 0.0, 31.074]], "sites_fractional": [["Ga", 0.9697, 0.0055, 0.4828], ["In", 0.2926, 0.3094, 0.4677], ["Ga", 0.0281, 0.5189, 0.4773], ["In", 0.2225, 0.7339, 0.4759], ["Ga", 0.5186, 0.0401, 0.4706], ["In", 0.7555, 0.2506, 0.477], ["Ga", 0.5201, 0.5165, 0.4891], ["In", 0.7486, 0.7515, 0.4773], ["As", 0.1196, 0.3878, 0.4248], ["As", 0.3854, 0.1406, 0.4262], ["As", 0.0991, 0.8797, 0.4333], ["As", 0.3927, 0.6374, 0.4314], ["As", 0.6217, 0.3882, 0.4324], ["As", 0.8881, 0.1327, 0.4277], ["As", 0.6227, 0.8873, 0.4277], ["As", 0.8928, 0.6321, 0.4302], ["Ga", 0.0066, 0.2556, 0.3795], ["In", 0.2445, 0.997, 0.3825], ["Ga", 0.0006, 0.7541, 0.3802], ["In", 0.2612, 0.5153, 0.3799], ["Ga", 0.5101, 0.2609, 0.3798], ["In", 0.7563, 0.006, 0.3788], ["Ga", 0.5009, 0.7553, 0.381], ["In", 0.7558, 0.5048, 0.3814], ["As", 0.1151, 0.125, 0.3318], ["As", 0.385, 0.375, 0.3318], ["As", 0.1151, 0.625, 0.3318], ["As", 0.385, 0.875, 0.3318], ["As", 0.6151, 0.125, 0.3318], ["As", 0.885, 0.375, 0.3318], ["As", 0.6151, 0.625, 0.3318], ["As", 0.885, 0.875, 0.3318], ["Ga", 0.0, 0.0, 0.2844], ["In", 0.25, 0.25, 0.2844], ["Ga", 0.0, 0.5, 0.2844], ["In", 0.25, 0.75, 0.2844], ["Ga", 0.5, 0.0, 0.2844], ["In", 0.75, 0.25, 0.2844], ["Ga", 0.5, 0.5, 0.2844], ["In", 0.75, 0.75, 0.2844], ["As", 0.1151, 0.375, 0.237], ["As", 0.385, 0.125, 0.237], ["As", 0.1151, 0.875, 0.237], ["As", 0.385, 0.625, 0.237], ["As", 0.6151, 0.375, 0.237], ["As", 0.885, 0.125, 0.237], ["As", 0.6151, 0.875, 0.237], ["As", 0.885, 0.625, 0.237], ["Ga", 0.0, 0.25, 0.1896], ["In", 0.25, 0.0, 0.1896], ["Ga", 0.0, 0.75, 0.1896], ["In", 0.25, 0.5, 0.1896], ["Ga", 0.5, 0.25, 0.1896], ["In", 0.75, 0.0, 0.1896], ["Ga", 0.5, 0.75, 0.1896], ["In", 0.75, 0.5, 0.1896], ["As", 0.1151, 0.125, 0.1422], ["As", 0.385, 0.375, 0.1422], ["As", 0.1151, 0.625, 0.1422], ["As", 0.385, 0.875, 0.1422], ["As", 0.6151, 0.125, 0.1422], ["As", 0.885, 0.375, 0.1422], ["As", 0.6151, 0.625, 0.1422], ["As", 0.885, 0.875, 0.1422], ["Ga", 0.0064, 0.9961, 0.0926], ["In", 0.2502, 0.2458, 0.0925], ["Ga", 0.0024, 0.4924, 0.0956], ["In", 0.2506, 0.7502, 0.0954], ["Ga", 0.4938, 0.0078, 0.098], ["In", 0.7475, 0.2565, 0.0944], ["Ga", 0.502, 0.4943, 0.0952], ["In", 0.7571, 0.746, 0.0964], ["As", 0.105, 0.362, 0.0451], ["As", 0.3869, 0.117, 0.0438], ["As", 0.13, 0.8723, 0.0416], ["As", 0.3885, 0.6216, 0.0503], ["As", 0.615, 0.3751, 0.0423], ["As", 0.8793, 0.125, 0.0472], ["As", 0.6207, 0.8892, 0.0579], ["As", 0.8933, 0.6206, 0.0505], ["Ga", 0.9738, 0.2447, 0.9943], ["In", 0.3042, 0.9528, 0.9933], ["Ga", 0.017, 0.7298, 0.0002], ["In", 0.2271, 0.5167, 0.0089], ["Ga", 0.5158, 0.2254, 0.9956], ["In", 0.721, 0.0237, 0.0038], ["Ga", 0.5176, 0.7573, 0.0146], ["In", 0.7265, 0.5403, 0.0036], ["O", 0.0104, 0.4239, 0.7969], ["O", 0.1497, 0.9652, 0.758], ["O", 0.5967, 0.1093, 0.969], ["Y", 0.7189, 0.0658, 0.8009], ["Y", 0.3005, 0.8474, 0.7183], ["O", 0.2525, 0.3491, 0.6908], ["O", 0.1127, 0.4716, 0.5979], ["O", 0.9423, 0.001, 0.7008], ["O", 0.7774, 0.5442, 0.6009], ["Y", 0.7031, 0.355, 0.6876], ["O", 0.1529, 0.5879, 0.5046], ["O", 0.6999, 0.3184, 0.6209], ["O", 0.5875, 0.6488, 0.6246], ["O", 0.4295, 0.8301, 0.973], ["O", 0.1241, 0.1845, 0.8602], ["O", 0.3775, 0.0064, 0.7455], ["O", 0.6599, 0.1474, 0.8626], ["Hf", 0.4542, 0.7227, 0.9158], ["Hf", 0.0754, 0.0438, 0.8109], ["O", 0.4613, 0.5255, 0.7865], ["Y", 0.9879, 0.763, 0.8443], ["Y", 0.2348, 0.1511, 0.7321], ["O", 0.2443, 0.9366, 0.6574], ["O", 0.9234, 0.8213, 0.9665], ["O", 0.9238, 0.0848, 0.8749], ["O", 0.1941, 0.7385, 0.8383], ["Hf", 0.1548, 0.1715, 0.5582], ["O", 0.4933, 0.655, 0.855], ["Y", 0.6787, 0.9887, 0.5436], ["Hf", 0.2778, 0.1225, 0.885], ["Y", 0.3698, 0.4175, 0.7405], ["Y", 0.6021, 0.0145, 0.9017], ["O", 0.7422, 0.5688, 0.8566], ["Y", 0.7867, 0.6574, 0.6607], ["O", 0.468, 0.5683, 0.9387], ["Y", 0.4317, 0.9536, 0.8106], ["Y", 0.6694, 0.7531, 0.8427], ["O", 0.8057, 0.5971, 0.9472], ["O", 0.867, 0.327, 0.8619], ["O", 0.6972, 0.1006, 0.5954], ["O", 0.3856, 0.7731, 0.78], ["O", 0.9545, 0.9285, 0.8034], ["O", 0.8284, 0.1858, 0.6687], ["Y", 0.5231, 0.109, 0.7175], ["Y", 0.187, 0.366, 0.829], ["Hf", 0.8447, 0.2107, 0.6027], ["O", 0.9624, 0.6574, 0.6075], ["Y", 0.3968, 0.0434, 0.6212], ["O", 0.0627, 0.8939, 0.8921], ["O", 0.6872, 0.3786, 0.7947], ["O", 0.6178, 0.9254, 0.8311], ["O", 0.9435, 0.4657, 0.5213], ["Hf", 0.5745, 0.8215, 0.6409], ["O", 0.1064, 0.6193, 0.9746], ["O", 0.7937, 0.7066, 0.5397], ["Hf", 0.2299, 0.8503, 0.5968], ["Y", 0.8987, 0.835, 0.5804], ["O", 0.2287, 0.2611, 0.6149], ["O", 0.3996, 0.8561, 0.8748], ["O", 0.6045, 0.8166, 0.5708], ["Y", 0.8821, 0.494, 0.8969], ["O", 0.1503, 0.7284, 0.7142], ["O", 0.6384, 0.6564, 0.7836], ["O", 0.6138, 0.7994, 0.912], ["O", 0.0284, 0.1967, 0.5995], ["O", 0.5287, 0.4107, 0.8666], ["O", 0.3096, 0.2707, 0.7815], ["O", 0.541, 0.1196, 0.7873], ["O", 0.4516, 0.3054, 0.9535], ["Hf", 0.1628, 0.5659, 0.9104], ["Hf", 0.6578, 0.6197, 0.5651], ["O", 0.0729, 0.1724, 0.7703], ["O", 0.6527, 0.7034, 0.9913], ["O", 0.2371, 0.5231, 0.7805], ["O", 0.7099, 0.0709, 0.729], ["O", 0.864, 0.3359, 0.7296], ["Hf", 0.6095, 0.5087, 0.823], ["O", 0.5151, 0.3016, 0.6982], ["O", 0.2698, 0.7125, 0.9203], ["Hf", 0.1029, 0.3465, 0.646], ["O", 0.406, 0.6326, 0.5606], ["O", 0.438, 0.0834, 0.8698], ["O", 0.218, 0.3044, 0.5279], ["O", 0.2588, 0.0044, 0.9311], ["O", 0.6224, 0.1345, 0.5016], ["O", 0.7925, 0.2604, 0.5425], ["O", 0.6864, 0.5384, 0.702], ["Hf", 0.3441, 0.6364, 0.8151], ["O", 0.2364, 0.0003, 0.8401], ["O", 0.3294, 0.2852, 0.8756], ["Y", 0.2692, 0.4839, 0.5528], ["Hf", 0.2323, 0.8507, 0.8839], ["Y", 0.7643, 0.0066, 0.6633], ["Hf", 0.404, 0.4242, 0.9139], ["Y", 0.6062, 0.2858, 0.5654], ["O", 0.9764, 0.695, 0.7817], ["O", 0.4594, 0.2094, 0.5995], ["O", 0.5599, 0.9875, 0.6588], ["O", 0.0717, 0.1984, 0.6863], ["O", 0.0085, 0.124, 0.9517], ["O", 0.5756, 0.6727, 0.504], ["O", 0.4496, 0.7626, 0.6844], ["O", 0.3621, 0.143, 0.677], ["Y", 0.0687, 0.5596, 0.7528], ["Hf", 0.7698, 0.7645, 0.9411], ["O", 0.9284, 0.3681, 0.625], ["O", 0.2767, 0.8161, 0.5341], ["O", 0.2554, 0.4574, 0.9479], ["O", 0.8548, 0.9328, 0.5161], ["O", 0.0128, 0.6206, 0.8884], ["Y", 0.06, 0.0349, 0.6419], ["Hf", 0.0799, 0.6607, 0.6563], ["O", 0.8655, 0.1764, 0.7879], ["O", 0.391, 0.431, 0.5005], ["O", 0.7596, 0.8344, 0.6283], ["O", 0.0773, 0.4014, 0.8903], ["O", 0.8277, 0.796, 0.8811], ["Hf", 0.566, 0.6464, 0.7245], ["Hf", 0.4537, 0.7869, 0.5395], ["Y", 0.4017, 0.6159, 0.635], ["O", 0.9183, 0.3299, 0.9497], ["O", 0.0748, 0.5067, 0.6829], ["Hf", 0.9279, 0.1714, 0.7235], ["O", 0.8972, 0.022, 0.6095], ["O", 0.7707, 0.9613, 0.9418], ["O", 0.6624, 0.7683, 0.6966], ["O", 0.2299, 0.6945, 0.6258], ["Hf", 0.9393, 0.4979, 0.5825], ["O", 0.4926, 0.9524, 0.5186], ["Hf", 0.8572, 0.3431, 0.7956], ["Y", 0.5102, 0.2379, 0.839], ["Y", 0.0038, 0.8439, 0.7388], ["O", 0.376, 0.4452, 0.6116], ["Hf", 0.9424, 0.9823, 0.9235], ["O", 0.2304, 0.0322, 0.5831], ["Hf", 0.3807, 0.3027, 0.6459], ["O", 0.0659, 0.0856, 0.5161], ["O", 0.607, 0.4689, 0.5389], ["O", 0.412, 0.85, 0.603], ["Hf", 0.9835, 0.2448, 0.8959], ["O", 0.2845, 0.518, 0.8659], ["O", 0.9414, 0.7204, 0.6894], ["O", 0.4435, 0.5438, 0.6985], ["O", 0.0653, 0.8583, 0.6108]]}, "structure_after_r2scan": {"lattice_angstrom": [[11.782, 0.0, 0.0], [0.0, 11.782, 0.0], [0.0, 0.0, 31.074]], "sites_fractional": [["Ga", 0.9699, 0.9918, 0.4802], ["In", 0.2868, 0.3018, 0.4665], ["Ga", 0.0241, 0.5138, 0.475], ["In", 0.2227, 0.726, 0.4759], ["Ga", 0.513, 0.029, 0.4698], ["In", 0.7506, 0.2398, 0.4726], ["Ga", 0.5098, 0.5151, 0.4883], ["In", 0.7494, 0.7511, 0.4762], ["As", 0.116, 0.3816, 0.4233], ["As", 0.3827, 0.1353, 0.4255], ["As", 0.0998, 0.8702, 0.4318], ["As", 0.3898, 0.6331, 0.43], ["As", 0.6163, 0.3825, 0.4314], ["As", 0.89, 0.1255, 0.4259], ["As", 0.6174, 0.8803, 0.427], ["As", 0.8901, 0.63, 0.4287], ["Ga", 0.0038, 0.252, 0.3785], ["In", 0.2424, 0.9945, 0.3828], ["Ga", 0.9988, 0.7502, 0.3791], ["In", 0.2574, 0.5108, 0.3798], ["Ga", 0.5079, 0.2575, 0.3797], ["In", 0.7524, 0.0018, 0.3792], ["Ga", 0.4985, 0.7521, 0.3804], ["In", 0.7524, 0.5011, 0.3816], ["As", 0.1151, 0.125, 0.3318], ["As", 0.385, 0.375, 0.3318], ["As", 0.1151, 0.625, 0.3318], ["As", 0.385, 0.875, 0.3318], ["As", 0.6151, 0.125, 0.3318], ["As", 0.885, 0.375, 0.3318], ["As", 0.6151, 0.625, 0.3318], ["As", 0.885, 0.875, 0.3318], ["Ga", 0.0, 0.0, 0.2844], ["In", 0.25, 0.25, 0.2844], ["Ga", 0.0, 0.5, 0.2844], ["In", 0.25, 0.75, 0.2844], ["Ga", 0.5, 0.0, 0.2844], ["In", 0.75, 0.25, 0.2844], ["Ga", 0.5, 0.5, 0.2844], ["In", 0.75, 0.75, 0.2844], ["As", 0.1151, 0.375, 0.237], ["As", 0.385, 0.125, 0.237], ["As", 0.1151, 0.875, 0.237], ["As", 0.385, 0.625, 0.237], ["As", 0.6151, 0.375, 0.237], ["As", 0.885, 0.125, 0.237], ["As", 0.6151, 0.875, 0.237], ["As", 0.885, 0.625, 0.237], ["Ga", 0.0, 0.25, 0.1896], ["In", 0.25, 0.0, 0.1896], ["Ga", 0.0, 0.75, 0.1896], ["In", 0.25, 0.5, 0.1896], ["Ga", 0.5, 0.25, 0.1896], ["In", 0.75, 0.0, 0.1896], ["Ga", 0.5, 0.75, 0.1896], ["In", 0.75, 0.5, 0.1896], ["As", 0.1151, 0.125, 0.1422], ["As", 0.385, 0.375, 0.1422], ["As", 0.1151, 0.625, 0.1422], ["As", 0.385, 0.875, 0.1422], ["As", 0.6151, 0.125, 0.1422], ["As", 0.885, 0.375, 0.1422], ["As", 0.6151, 0.625, 0.1422], ["As", 0.885, 0.875, 0.1422], ["Ga", 0.006, 0.9945, 0.0919], ["In", 0.2499, 0.2457, 0.0917], ["Ga", 0.0023, 0.4916, 0.0948], ["In", 0.2507, 0.7495, 0.0944], ["Ga", 0.4944, 0.0064, 0.0971], ["In", 0.7477, 0.255, 0.0932], ["Ga", 0.5019, 0.4926, 0.0941], ["In", 0.7576, 0.7453, 0.096], ["As", 0.1016, 0.3581, 0.0438], ["As", 0.3831, 0.1111, 0.0423], ["As", 0.125, 0.8672, 0.0394], ["As", 0.3863, 0.6182, 0.0486], ["As", 0.6098, 0.368, 0.0403], ["As", 0.8765, 0.1189, 0.0452], ["As", 0.6186, 0.8848, 0.0565], ["As", 0.8885, 0.6158, 0.049], ["Ga", 0.9732, 0.2355, 0.9916], ["In", 0.3003, 0.9456, 0.991], ["Ga", 0.0127, 0.7198, 0.9982], ["In", 0.2259, 0.511, 0.0067], ["Ga", 0.5108, 0.214, 0.9922], ["In", 0.7163, 0.0167, 0.001], ["Ga", 0.5146, 0.7541, 0.0126], ["In", 0.721, 0.5335, 0.0022], ["O", 0.0001, 0.4009, 0.7938], ["O", 0.1407, 0.9173, 0.7578], ["O", 0.5908, 0.0976, 0.9653], ["Y", 0.7144, 0.046, 0.799], ["Y", 0.2853, 0.8318, 0.7156], ["O", 0.2495, 0.3167, 0.6887], ["O", 0.1043, 0.475, 0.6002], ["O", 0.9316, 0.9763, 0.6956], ["O", 0.7726, 0.5332, 0.5986], ["Y", 0.695, 0.3325, 0.6841], ["O", 0.1483, 0.5809, 0.5028], ["O", 0.6989, 0.3091, 0.6163], ["O", 0.5806, 0.6349, 0.6217], ["O", 0.4258, 0.823, 0.9701], ["O", 0.1116, 0.1653, 0.8551], ["O", 0.3631, 0.9961, 0.741], ["O", 0.6532, 0.1274, 0.8592], ["Hf", 0.4471, 0.7095, 0.9139], ["Hf", 0.0736, 0.0141, 0.8048], ["O", 0.4534, 0.518, 0.7807], ["Y", 0.9798, 0.7498, 0.8431], ["Y", 0.2283, 0.1442, 0.7237], ["O", 0.2068, 0.9161, 0.6565], ["O", 0.9225, 0.8084, 0.9623], ["O", 0.9007, 0.074, 0.8788], ["O", 0.1869, 0.7242, 0.8374], ["Hf", 0.1563, 0.1544, 0.5558], ["O", 0.4836, 0.64, 0.8522], ["Y", 0.6813, 0.9841, 0.541], ["Hf", 0.2684, 0.1086, 0.8808], ["Y", 0.3503, 0.4077, 0.7384], ["Y", 0.5922, 0.9958, 0.8989], ["O", 0.7332, 0.5459, 0.8533], ["Y", 0.7795, 0.6363, 0.6609], ["O", 0.4618, 0.5537, 0.9354], ["Y", 0.4221, 0.9402, 0.8068], ["Y", 0.6594, 0.7348, 0.8402], ["O", 0.7983, 0.5845, 0.9449], ["O", 0.8587, 0.3123, 0.8599], ["O", 0.6753, 0.093, 0.5932], ["O", 0.3726, 0.7611, 0.7777], ["O", 0.9402, 0.9131, 0.799], ["O", 0.8258, 0.1704, 0.6633], ["Y", 0.5131, 0.0928, 0.7136], ["Y", 0.1775, 0.3526, 0.8275], ["Hf", 0.8391, 0.1973, 0.5984], ["O", 0.9577, 0.6496, 0.6076], ["Y", 0.4211, 0.0348, 0.6092], ["O", 0.0556, 0.8896, 0.887], ["O", 0.6709, 0.3547, 0.7932], ["O", 0.6096, 0.9074, 0.8278], ["O", 0.9409, 0.4567, 0.5187], ["Hf", 0.5713, 0.8027, 0.6419], ["O", 0.1016, 0.6095, 0.9723], ["O", 0.7934, 0.6891, 0.5365], ["Hf", 0.2225, 0.8439, 0.5955], ["Y", 0.8879, 0.8171, 0.5777], ["O", 0.2201, 0.2546, 0.6104], ["O", 0.3934, 0.8413, 0.8721], ["O", 0.6082, 0.8103, 0.5698], ["Y", 0.8741, 0.4788, 0.895], ["O", 0.1463, 0.6992, 0.7089], ["O", 0.6336, 0.6371, 0.7812], ["O", 0.6064, 0.786, 0.9094], ["O", 0.023, 0.1739, 0.5951], ["O", 0.5127, 0.395, 0.862], ["O", 0.2951, 0.2563, 0.7767], ["O", 0.5354, 0.0989, 0.7834], ["O", 0.4474, 0.2925, 0.9497], ["Hf", 0.1552, 0.5531, 0.9084], ["Hf", 0.6537, 0.6096, 0.5627], ["O", 0.0648, 0.1329, 0.7614], ["O", 0.647, 0.6956, 0.9888], ["O", 0.225, 0.5096, 0.7786], ["O", 0.7167, 0.07, 0.7259], ["O", 0.8513, 0.3131, 0.7278], ["Hf", 0.5997, 0.4911, 0.82], ["O", 0.5093, 0.2798, 0.6923], ["O", 0.2639, 0.7003, 0.9187], ["Hf", 0.0925, 0.3243, 0.6434], ["O", 0.4058, 0.6207, 0.5569], ["O", 0.4304, 0.0698, 0.8666], ["O", 0.2094, 0.2938, 0.5258], ["O", 0.253, 0.9922, 0.928], ["O", 0.6198, 0.125, 0.4971], ["O", 0.7884, 0.2394, 0.5378], ["O", 0.6733, 0.5146, 0.6995], ["Hf", 0.3341, 0.6243, 0.8128], ["O", 0.2347, 0.9836, 0.8362], ["O", 0.3171, 0.2708, 0.8727], ["Y", 0.2612, 0.4728, 0.5516], ["Hf", 0.2266, 0.8378, 0.8822], ["Y", 0.7546, 0.9948, 0.6591], ["Hf", 0.3947, 0.4105, 0.9109], ["Y", 0.6034, 0.2789, 0.5608], ["O", 0.9691, 0.6783, 0.7812], ["O", 0.453, 0.209, 0.5916], ["O", 0.56, 0.9707, 0.6579], ["O", 0.0574, 0.1813, 0.6815], ["O", 0.0127, 0.1141, 0.9504], ["O", 0.5738, 0.669, 0.502], ["O", 0.4416, 0.7444, 0.6833], ["O", 0.3619, 0.1195, 0.6667], ["Y", 0.0518, 0.5401, 0.7504], ["Hf", 0.7636, 0.7538, 0.9389], ["O", 0.9261, 0.3523, 0.6178], ["O", 0.2793, 0.809, 0.5321], ["O", 0.2477, 0.4447, 0.9459], ["O", 0.8493, 0.9143, 0.5096], ["O", 0.0056, 0.6056, 0.8859], ["Y", 0.0429, 0.0167, 0.638], ["Hf", 0.0808, 0.6203, 0.6533], ["O", 0.862, 0.1599, 0.7879], ["O", 0.3835, 0.4243, 0.4985], ["O", 0.7581, 0.8142, 0.6311], ["O", 0.0707, 0.3868, 0.8876], ["O", 0.817, 0.773, 0.8781], ["Hf", 0.5534, 0.6216, 0.7232], ["Hf", 0.4528, 0.7801, 0.5397], ["Y", 0.3939, 0.6065, 0.6318], ["O", 0.9125, 0.317, 0.947], ["O", 0.0775, 0.4695, 0.6837], ["Hf", 0.9111, 0.1475, 0.7218], ["O", 0.8752, 0.0074, 0.6021], ["O", 0.7652, 0.9452, 0.9407], ["O", 0.6533, 0.7442, 0.6971], ["O", 0.2199, 0.683, 0.6208], ["Hf", 0.9332, 0.4906, 0.5796], ["O", 0.49, 0.9502, 0.5209], ["Hf", 0.8445, 0.3243, 0.7941], ["Y", 0.5088, 0.2203, 0.8356], ["Y", 0.9927, 0.8158, 0.7349], ["O", 0.3642, 0.4348, 0.61], ["Hf", 0.9409, 0.972, 0.9245], ["O", 0.2477, 0.0236, 0.5795], ["Hf", 0.3757, 0.2882, 0.6421], ["O", 0.0686, 0.0722, 0.5123], ["O", 0.6029, 0.4617, 0.5353], ["O", 0.4103, 0.8341, 0.6027], ["Hf", 0.9752, 0.2287, 0.8934], ["O", 0.2756, 0.5048, 0.8635], ["O", 0.9402, 0.6648, 0.6922], ["O", 0.431, 0.5224, 0.6938], ["O", 0.0588, 0.8658, 0.5919]]}, "definitions": "The barrier for holes is the channel's valence edge less the insulator's, and that for electrons is the insulator's conduction edge less the channel's. By our own rule, the glass's valence edge passes over one filled level for every 20 anions, which in oxides usually puts it 0.2 to 0.7 eV under the highest, and with nitrogen can put it further. Its conduction edge passes over up to as many empty levels that are spread over fewer than ten atoms.", "run_times": ["r²SCAN and HSE06 on the channel's crystal in our DFT code (8 atoms): 279 s on 16 vCPUs (AMD EPYC).", "melt, quench and vibrations of the glass with PET-MAD, 6 runs (99 atoms): 831 to 927 s each on 4 vCPUs (Intel Xeon).", "r²SCAN relaxation of the glass in our DFT code, 6 runs (99 atoms): 112 to 301 s each on 16 vCPUs (AMD EPYC, Intel Xeon).", "levels of the glass in our DFT code, once with HSE06 and twice with dielectric-dependent PBE0, 6 runs (99 atoms): 342 to 863 s each on 16 vCPUs (AMD EPYC, Intel Xeon).", "melt and quench of the insulator on the channel with PET-MAD, 10 runs (232 atoms): 540 to 1,072 s each on 16 vCPUs (AMD EPYC, Intel Xeon).", "r²SCAN relaxation of the stack in our DFT code, 10 runs (232 atoms): 358 to 1,232 s each on 16 vCPUs (AMD EPYC, Intel Xeon)."]}